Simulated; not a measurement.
{"formula": "Bi2InSe4", "space_group": "R-3m", "property": "electric field gradients and quadrupole couplings", "method": {"name": "r²SCAN+rVV10", "program": "dft", "known_error": "In our tests on 74 crystals, 83 quadrupole couplings of various elements lay typically 10% from the measured ones, and within 25% four times in five, though small ones can be far off."}, "notes": ["The gradients are for atoms at rest. Vzz is the tensor's principal value of largest size. A coupling is the size of eQVzz/h, for the isotope's tabulated quadrupole moment Q (Stone, IAEA, INDC(NDS)-0833, 2021, and for Bi arXiv:2503.19488). A site's number counts its element's sites in the structure's order. The gradients are calculated with harder PAW data than usual, which can change the gradients at elements other than Bi by about a tenth.", "Spin–orbit coupling is left out, which can move the gradients at and beside Bi and In. In our tests it moved some heavy elements' by next to nothing, and Bi's in Bi₂Se₃ by over half."], "caution": "Some of these results are doubtful; see the notes after them.", "values": {"sites": {"Bi": {"Vzz_1e21_V_per_m2": -5.71, "asymmetry": 0.0, "Vzz_axis": "along c", "isotope": "209Bi", "quadrupole_coupling_size_MHz": 58.3, "highest_NQR_line_MHz": 9.71}, "In": {"Vzz_1e21_V_per_m2": 0.59, "asymmetry": 0.0, "isotope": "115In", "quadrupole_coupling_size_MHz": 10.9, "highest_NQR_line_MHz": 1.82}, "Se1": {"Vzz_1e21_V_per_m2": -4.31, "asymmetry": 0.0}, "Se2": {"Vzz_1e21_V_per_m2": 1.66, "asymmetry": 0.0}}}, "structure": {"cell": {"a": 4.154, "c": 38.913}, "sites": [["Bi", "6c", 0, 0, 0.4261], ["In", "3a", 0, 0, 0], ["Se", "6c", 0, 0, 0.1322], ["Se", "6c", 0, 0, 0.2917]], "relaxed_in": "r²SCAN+rVV10", "starting_structure": "a calculated one from the Alexandria database"}, "ground_state": {"method": "r²SCAN+rVV10", "program": "dft", "energy_above_hull_meV_per_atom": 65, "magnetic_order": "none"}, "notes_on_the_results": {"notes": ["By Löwdin's projections, Bi's p orbital along the axis of Vzz holds 0.81 electrons, and the two across it 0.79 each on average. These counts move charge from anions to cations, so they compare only between sites with like neighbours, and to about 0.03 electron. In our tests an imbalance of under 0.2 electron followed the gradient poorly.", "At In, Se1 and Se2, a coarser mesh of k-points may change the gradient by up to a quarter, or by 0.04 × 10²¹ V/m² where it is small."]}, "run_times": {"this_property": ["r²SCAN+rVV10 single point with electric field gradients, 2 runs (7 atoms, 800 eV cutoff): 28 s (1,024 k-points) and 49 s (2,000 k-points) on 16 vCPUs (AMD EPYC).", "r²SCAN+rVV10 single point (7 atoms, 432 k-points): 23 s on 4 vCPUs (AMD EPYC).", "Together these used 22 vCPU-minutes."]}}